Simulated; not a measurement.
{"series": "Ions by the loss of CO from Pt(CO)ₙ, in the gas", "what_changes": "the number of CO ligands, n", "about": "These values are gathered from the members' own records, and the series may have further members that aren't given here. A pair of members is compared in the methods that have both. The methods disagree on it if two put it in opposite orders, each by more than any stated margin, and it's otherwise too close to tell if one is within that margin. Signs are counted likewise. A percentage is null where the mean size is within the margin. Agreement between methods doesn't show that they're right.", "quantities": [{"quantity": "the threshold at 0 K of dissociative ionisation, in eV", "methods_and_checks": ["A threshold is the least energy that an electron has to bring for the parts at rest, with no barrier or resonance calculated, and a negative one means that the step gives out energy. Single points in PySCF, in a triple-zeta basis with diffuse functions (quadruple zeta for CCSD(T)), on ωB97X-D3(BJ) structures, with a shared spin–orbit shift and, unless the value is vertical, zero-point energy. A member may never have been made. Each ion has the lowest form that any start reached. Other isomers weren't searched for, and may lie lower. The check that follows covers only the members that are marked as within it. On 16 measured thresholds of dissociative ionisation (of halomethanes, three hydrides and three carbonyls), ωB97M-V is off by a mean of 0.25 eV (2.1%), which passes the limit of 3% that was set beforehand, as do its trends."], "members": [{"member": "e⁻ + Pt(CO) → Pt⁺ + CO + 2 e⁻", "note": "ωB97M-V is 0.53 eV from CCSD(T) for this value, so the main value is unsure. CCSD(T) is unsure, since its triples move it by 0.60 eV for this value. Its own record has more doubts.", "ωB97M-V": 11.19, "PBE0-D3(BJ)": 11.95, "r²SCAN-D4": 12.52, "B2GP-PLYP-D3(BJ)": 11.97, "CCSD(T)": 11.73}, {"member": "e⁻ + Pt(CO)2 → Pt(CO)⁺ + CO + 2 e⁻", "note": "ωB97M-V is 0.44 eV from CCSD(T) for this value, so the main value is unsure.", "ωB97M-V": 10.85, "PBE0-D3(BJ)": 11.36, "r²SCAN-D4": 11.75, "B2GP-PLYP-D3(BJ)": 11.49, "CCSD(T)": 11.29}, {"member": "e⁻ + Pt(CO)3 → Pt(CO)2⁺ + CO + 2 e⁻", "ωB97M-V": 9.62, "PBE0-D3(BJ)": 10.11, "r²SCAN-D4": 10.53, "B2GP-PLYP-D3(BJ)": 10.16, "CCSD(T)": 9.87}, {"member": "e⁻ + Pt(CO)4 → Pt(CO)3⁺ + CO + 2 e⁻", "note": "ωB97M-V lies 0.33 eV outside the other functionals' range for this value, so the main value is unsure. In smaller compounds of transition metals where it did so, CCSD(T) usually lay towards the others.", "ωB97M-V": 8.98, "PBE0-D3(BJ)": 9.31, "r²SCAN-D4": 9.53, "B2GP-PLYP-D3(BJ)": 9.4}], "agreement": {"margin": 0.05, "all methods": {"on_each_member's_sign": {"agree": 4, "disagree": 0}, "on_each_pair's_order": {"agree": 6, "disagree": 0}}, "PBE0-D3(BJ) against ωB97M-V": {"on_each_member's_sign": {"agree": 4, "disagree": 0}, "on_each_pair's_order": {"agree": 6, "disagree": 0}, "mean_difference": 0.522, "mean_absolute_difference_as_percent_of_the_mean_size": 5.1, "mean_absolute_difference_in_changes_between_members_as_percent_of_their_mean_size": 16.7}, "r²SCAN-D4 against ωB97M-V": {"on_each_member's_sign": {"agree": 4, "disagree": 0}, "on_each_pair's_order": {"agree": 6, "disagree": 0}, "mean_difference": 0.922, "mean_absolute_difference_as_percent_of_the_mean_size": 9.1, "mean_absolute_difference_in_changes_between_members_as_percent_of_their_mean_size": 29.9}, "B2GP-PLYP-D3(BJ) against ωB97M-V": {"on_each_member's_sign": {"agree": 4, "disagree": 0}, "on_each_pair's_order": {"agree": 6, "disagree": 0}, "mean_difference": 0.595, "mean_absolute_difference_as_percent_of_the_mean_size": 5.9, "mean_absolute_difference_in_changes_between_members_as_percent_of_their_mean_size": 15.0}, "CCSD(T) against ωB97M-V": {"on_each_member's_sign": {"agree": 3, "disagree": 0}, "on_each_pair's_order": {"agree": 3, "disagree": 0}, "mean_difference": 0.41, "mean_absolute_difference_as_percent_of_the_mean_size": 3.9, "mean_absolute_difference_in_changes_between_members_as_percent_of_their_mean_size": 18.5}}}, {"quantity": "the threshold at 0 K of dissociative attachment, with the electron on what remains, in eV", "methods_and_checks": ["A threshold is the least energy that an electron has to bring for the parts at rest, with no barrier or resonance calculated, and a negative one means that the step gives out energy. Single points in PySCF, in a triple-zeta basis with diffuse functions (quadruple zeta for CCSD(T)), on ωB97X-D3(BJ) structures, with a shared spin–orbit shift and, unless the value is vertical, zero-point energy. A member may never have been made. Each ion has the lowest form that any start reached. Other isomers weren't searched for, and may lie lower. Thresholds of attachment aren't checked against measurements."], "members": [{"member": "e⁻ + Pt(CO) → Pt⁻ + CO", "note": "The spin–orbit shift, which is only rough for a transition metal's ions, is 0.35 eV for this value.", "ωB97M-V": 0.79, "PBE0-D3(BJ)": 1.06, "r²SCAN-D4": 1.25, "B2GP-PLYP-D3(BJ)": 1.07, "CCSD(T)": 0.74}, {"member": "e⁻ + Pt(CO)2 → Pt(CO)⁻ + CO", "ωB97M-V": 0.99, "PBE0-D3(BJ)": 1.05, "r²SCAN-D4": 1.02, "B2GP-PLYP-D3(BJ)": 0.95, "CCSD(T)": 0.8}, {"member": "e⁻ + Pt(CO)3 → Pt(CO)2⁻ + CO", "ωB97M-V": 0.09, "PBE0-D3(BJ)": 0.04, "r²SCAN-D4": 0.04, "B2GP-PLYP-D3(BJ)": 0.11, "CCSD(T)": -0.06}, {"member": "e⁻ + Pt(CO)4 → Pt(CO)3⁻ + CO", "ωB97M-V": -0.54, "PBE0-D3(BJ)": -0.69, "r²SCAN-D4": -0.81, "B2GP-PLYP-D3(BJ)": -0.59}], "agreement": {"margin": 0.05, "all methods": {"on_each_member's_sign": {"agree": 3, "disagree": 1}, "on_each_pair's_order": {"agree": 5, "disagree": 1}}, "PBE0-D3(BJ) against ωB97M-V": {"on_each_member's_sign": {"agree": 3, "disagree": 0, "too_close_to_tell": 1}, "on_each_pair's_order": {"agree": 5, "disagree": 0, "too_close_to_tell": 1}, "mean_difference": 0.0325, "mean_absolute_difference_as_percent_of_the_mean_size": 22.0, "mean_absolute_difference_in_changes_between_members_as_percent_of_their_mean_size": 25.9}, "r²SCAN-D4 against ωB97M-V": {"on_each_member's_sign": {"agree": 3, "disagree": 0, "too_close_to_tell": 1}, "on_each_pair's_order": {"agree": 5, "disagree": 1}, "mean_difference": 0.0425, "mean_absolute_difference_as_percent_of_the_mean_size": 33.6, "mean_absolute_difference_in_changes_between_members_as_percent_of_their_mean_size": 42.9}, "B2GP-PLYP-D3(BJ) against ωB97M-V": {"on_each_member's_sign": {"agree": 4, "disagree": 0}, "on_each_pair's_order": {"agree": 5, "disagree": 1}, "mean_difference": 0.0525, "mean_absolute_difference_as_percent_of_the_mean_size": 16.2, "mean_absolute_difference_in_changes_between_members_as_percent_of_their_mean_size": 19.8}, "CCSD(T) against ωB97M-V": {"on_each_member's_sign": {"agree": 2, "disagree": 1}, "on_each_pair's_order": {"agree": 3, "disagree": 0}, "mean_difference": -0.13, "mean_absolute_difference_as_percent_of_the_mean_size": 20.9, "mean_absolute_difference_in_changes_between_members_as_percent_of_their_mean_size": 15.6}}}]}